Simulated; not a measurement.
{"formula": "Sc2Zr4Ge3C3", "space_group": "C2/c", "property": "relaxed structure and formation energy", "method": {"name": "r²SCAN", "program": "dft", "known_error": "On alloys and other crystals with few anions or none in our tests, it missed measured formation enthalpies by 0.05 eV per atom and volumes by 1.5% on average. Its competing phases and elements may have used any of our builds. Put on one zero, their energies agreed within 0.13 meV per atom in nine of ten, but about one magnetic run in fifty ended in another state."}, "notes": ["The hull is built from a list of measured and predicted phases of these elements, in the same method. Most of those were relaxed by a learned potential and then loosely by DFT, which in a few left the potential's cell as it was.", "In our tests the cohesive energies of 22 transition metals missed by 0.4 eV per atom on average, and a compound carries its elements' errors in proportion.", "The states at the Fermi level are averaged over about 0.1 eV.", "A label such as Zr1 counts that element's sites, in the structure's order.", "Our list of phases has no other structure of this formula, so none was compared."], "values": {"formation_energy_eV_per_atom": -0.874, "energy_above_hull_meV_per_atom": 76, "cohesive_energy_eV_per_atom": 6.32, "band_gap_eV": 0.0, "states_at_fermi_level_per_eV_per_atom": 0.25, "unenhanced_sommerfeld_coefficient_mJ_per_K2_per_mol_of_atoms": 0.59, "density_g_per_cm3": 5.89, "volume_Å3_per_atom": 16.64, "magnetic_order": "none", "dimensions_of_bonding": 3, "is_polar": false, "nearest_neighbours_Å": {"Zr–C": 2.28, "Sc–C": 2.31, "Sc–Ge": 2.82, "Zr–Ge": 2.83}, "neighbours": {"Sc": "3 C (2 at 2.31 and 1 at 2.36 Å), 3 Ge (1 at 2.82, 1 at 2.83 and 1 at 3.11 Å), 8 Zr at 3.16 to 3.41 Å and 1 Sc at 3.17 Å", "Zr1 and Zr2": "3 C at 2.28 to 2.32 Å, 3 Ge at 2.83 to 3.05 Å, 4 Sc at 3.16 to 3.41 Å and 5 Zr at 3.17 to 3.40 Å", "Ge1": "4 Zr (2 at 2.83 and 2 at 2.84 Å), 2 Ge at 2.89 Å and 2 Sc at 3.11 Å", "Ge2": "2 Sc at 2.82 and 2.83 Å, 4 Zr (2 at 2.86 and 2 at 3.05 Å) and 2 Ge at 2.89 and 2.91 Å", "C1 and C2": "4 Zr at 2.28 to 2.32 Å and 2 Sc at 2.31 to 2.36 Å [CZr₄Sc₂ octahedron, angles 86 to 95°]"}, "lowest_mixture_of_other_formulas": [{"formula": "Zr4GeC3", "space_group": "P6_3/mmc", "share_of_atoms": 0.667, "formation_energy_eV_per_atom": -0.979, "structure_is_from": "OQMD"}, {"formula": "ScGe", "space_group": "Cmcm", "share_of_atoms": 0.333, "formation_energy_eV_per_atom": -0.895, "structure_is_from": "the Materials Project"}], "energy_above_that_mixture_meV_per_atom": 76}, "structure": {"cell": {"a": 10.037, "b": 5.81, "c": 14.106, "beta": 103.78}, "sites": [["Sc", "8f", 0.0509, 0.0864, 0.9081], ["Zr", "8f", 0.1157, 0.4164, 0.0913], ["Zr", "8f", 0.2235, 0.4185, 0.4087], ["Ge", "4e", 0, 0.5297, 0.25], ["Ge", "8f", 0.145, 0.0997, 0.2506], ["C", "4c", 0.25, 0.25, 0], ["C", "8f", 0.0849, 0.2556, 0.5005]], "relaxed_in": "r²SCAN", "before_relaxation": {"source": "a calculated one from the Open Quantum Materials Database", "space_group": "C2/c", "cell": {"a": 10.016, "b": 5.785, "c": 14.244, "beta": 103.6}, "sites": [["Sc", "8f", 0.0514, 0.0827, 0.9081], ["Zr", "8f", 0.1139, 0.4146, 0.091], ["Zr", "8f", 0.2211, 0.418, 0.4091], ["Ge", "4e", 0, 0.5753, 0.25], ["Ge", "8f", 0.1652, 0.0865, 0.2505], ["C", "4c", 0.25, 0.25, 0], ["C", "8f", 0.0845, 0.2537, 0.5]]}}, "notes_on_the_results": {"notes": ["DFT reaches this structure both by itself and after a learned potential has taken the relaxation's first steps. No distortion of lower symmetry was looked for, except any that an order of spins or orbitals brings, so the crystal may be unstable against one.", "Through its 3 C, Sc shares edges with 1 Sc and 2 Zr, and corners with 1 Sc (Sc–C–Sc 180°) and 8 Zr. Through its 3 C, each Zr shares edges with 1 Sc and 2 Zr, and corners with 4 Sc and 5 Zr (Zr–C–Zr 93 to 180°). That count leaves out Ge.", "The formation energy is relative to hcp Sc (ferromagnetic in r²SCAN, unlike the real metal; the moments lower that metal by about 40 meV per Sc atom), ω-Zr (lower in r²SCAN than its usual form), diamond Ge and graphite.", "No lower state came from starting with parallel spins."]}, "run_times": {"relaxation_and_ground_state": ["The learned potential PET-MAD, first guess at the structure, which DFT may not use (24 atoms): 12 s on 4 vCPUs (AMD EPYC).", "r²SCAN single point, 2 runs (24 atoms, 24 k-points, spin-polarised): 49 to 53 s each on 4 vCPUs (Intel Xeon).", "r²SCAN single point, 4 runs (24 atoms): from 10 s (100 k-points, spin-polarised, light settings) to 32 s (243 k-points) on 16 vCPUs, summing to 80 s.", "r²SCAN relaxation, 2 runs (24 atoms, 6 steps): 20 s (42 k-points) and 43 s (96 k-points) on 16 vCPUs (Intel Xeon).", "r²SCAN single point with band energies (24 atoms, 120 k-points, bands at 164 k-points): 69 s on 16 vCPUs (Intel Xeon).", "Together these used 64 vCPU-minutes."]}}